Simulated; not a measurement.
{"formula": "PdIn4", "space_group": "I4/mmm", "property": "Bader charges", "method": {"name": "r²SCAN, with Bader's analysis of the density", "program": "our DFT code", "known_error": "In our tests on over 100 crystals, our DFT code's and VASP's mean charges of an element differed by 0.01 e in the median, and by about 0.3 e at most, in perchlorates, where our DFT code's match a calculation with all the electrons."}, "notes": ["A Bader charge is not an oxidation state: in a salt it's usually smaller, and in an alloy it also counts how the atoms share the space.", "Our own script averages the atoms' charges, and gives any maximum of the density on a bond between two like atoms of a non-metal or metalloid to those atoms.", "Electrons between the atoms, as in an electride, count as an atom's unless the density has a maximum there."], "structure": {"cell": {"a": 4.443, "c": 12.443}, "sites": [["Pd", "2a", 0, 0, 0], ["In", "8g", 0, 0.5, 0.1315]], "relaxed_in": "r²SCAN", "starting_structure": "a calculated one from the Alexandria database"}, "values": {"mean_charges_e": {"Pd": -0.87, "In": 0.22}, "mean_basin_volumes_Å3": {"Pd": 21.5, "In": 25.3}}, "ground_state": {"method": "r²SCAN", "program": "our DFT code", "energy_above_hull_meV_per_atom": 46, "magnetic_order": "none"}, "notes_on_the_results": {"notes": ["The remaining notes are on the crystal's structure and ground state.", "The crystal's relaxation began in space group Ccce with 10 atoms in the primitive cell, and ended within 0.03 Å of the higher symmetry of space group I4/mmm."]}, "run_times": {"this_property": ["Our DFT code, r²SCAN single point with Bader charges (5 atoms, 800 k-points): 11 s on 4 vCPUs (Intel Xeon)."]}}